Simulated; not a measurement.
{"formula": "Sc2Fe9Ga8", "space_group": "R-3m", "property": "orbital make-up of the electronic states", "method": {"name": "r²SCAN, with Löwdin's projections of the states", "program": "our DFT code", "known_error": "In our tests on 61 crystals, our DFT code and VASP agreed within 0.05 eV on a centre and 1 point on a share nine times in ten, but another choice of orbitals often changes a share by 10 to 60% of itself, and typically moves a centre by 0.1 eV, or by 0.3 for an early metal's d and 0.7 for a metal's p."}, "notes": ["Our DFT code projects the states on free atoms' orbitals, made orthogonal by Löwdin's method, and our own script averages over energy, so counts and shares are approximate.", "A shell's centre is the mean energy of the middle 80% of its filled states, over all its element's atoms, and its marks are the means around their 10% and 90% points. Its count includes its share of the bonds, so a formally empty shell has one too.", "Energies are from the Fermi level, and states are counted down to −12 eV, or −17 for Sc 3d, Ga 4s and Ga 4p. A shell may have gaps between its marks, so its centre is a mean and needn't be a level. Weight in a distant band can pull a mark far out, and the centre too.", "Densities of states are of both spins, and are converged to about 5%, except beside narrow peaks and in dips. Those at the Fermi level are averaged over about 0.1 eV, so beside a steep edge they take in its tail.", "The rest of the states lies in shells that aren't named, such as most elements' outer s, or in no orbital, as between the atoms. Most metals' empty p shells aren't projected on, so their neighbours' counts and shares take in part of that weight.", "The d shell of Sc is wide enough to take in part of the neighbours' states, so its weight in the filled states and at the Fermi level can be too high.", "The remaining notes are on the crystal's structure and ground state.", "r²SCAN puts the magnetic metals Cr, Fe and Co too low in energy beside many of their compounds, so one that has been made can seem unstable, most of all where that element is among its competing phases.", "r²SCAN can give a metal moments that are too large, or that the real one lacks, and can choose the wrong order."], "caution": "The crystal's structure or ground state is in some doubt; see the notes after the results.", "values": {"filled_shells": {"Sc 3d": {"electrons_per_atom": 1.9, "centre_eV": -1.9, "lower_mark_eV": -5.6, "upper_mark_eV": -0.3}, "Fe 3d": {"electrons_per_atom": 6.8, "centre_eV": -2.43, "lower_mark_eV": -4.2, "upper_mark_eV": -0.8}, "Ga 4s": {"electrons_per_atom": 1.2, "centre_eV": -6.71, "lower_mark_eV": -9.4, "upper_mark_eV": -2.6}, "Ga 4p": {"electrons_per_atom": 2.4, "centre_eV": -3.36, "lower_mark_eV": -7.6, "upper_mark_eV": -0.8}}, "states_at_the_fermi_level_per_eV_per_atom": 0.4, "mean_states_per_eV_per_atom_in_ranges_from_the_fermi_level": {"−1.5 to 0 eV": 0.85, "−0.3 to 0 eV": 0.5, "0 to 0.3 eV": 0.32, "0 to 1.5 eV": 0.54}, "shares_at_the_fermi_level_percent": {"Fe 3d": 63, "Ga 4p": 18, "Sc 3d": 12, "Ga 4s": 2, "the rest": 5}, "states_at_the_fermi_level_per_eV_per_atom_of_its_element": {"Sc 3d": 0.44, "Fe 3d": 0.52, "Ga 4s": 0.019, "Ga 4p": 0.17}}, "structure": {"cell": {"a": 8.65, "c": 12.508}, "sites": [["Sc", "6c", 0, 0, 0.3737], ["Fe", "9d", 0.5, 0, 0.5], ["Fe", "18h", 0.1654, 0.8346, 0.4982], ["Ga", "6c", 0, 0, 0.141], ["Ga", "18f", 0.3267, 0, 0]], "relaxed_in": "r²SCAN", "starting_structure": "a guess, made by putting other elements into another crystal's structure, and relaxing or resizing it with learned potentials"}, "ground_state": {"method": "r²SCAN", "program": "our DFT code", "energy_above_hull_meV_per_atom": 3, "magnetic_order": "antiferromagnetic", "kind_of_order_is_decided_in_this_method": false}, "notes_on_the_results": {"notes": ["Within 1.5 eV of the Fermi level the density of states, per eV and atom and averaged over about 0.1 eV, is highest (1.25) at −1.30 eV. Within 1.5 eV of the Fermi level it is lowest (0.30) at +0.15 eV.", "The remaining notes are on the crystal's structure and ground state.", "The magnetic order is undecided, since the lowest states are too close to rank with confidence."]}, "run_times": {"this_property": ["Our DFT code, r²SCAN single point with density of states (38 atoms, 5×5×5 k-mesh, 9×9×9 k-mesh for the density of states, spin-polarised): 4.7 min on 16 vCPUs (Intel Xeon)."]}}